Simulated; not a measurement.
{"material": "amorphous ZrO₂ on Si", "family": "amorphous insulators on silicon, germanium and other cubic channels", "design": {"channel": "Si", "host": "Zr", "guest": null, "share": 0.1, "nitrogen": 0}, "what": "band alignment of amorphous ZrO₂ and Si(001), as the mean of 10 stacks", "method": "A stack is periodic, with two abrupt interfaces on Si(001), and has no native oxide, interlayer, hydrogen or fixed charge. The insulator has just enough extra anions to take the electrons of the faces' cut bonds. The insulator was melted and quenched between the faces by the learned potential PET-MAD, with every mass set to 25 u, under restraints that keep the channel whole, its back bonds free of anions, the anions apart and the film unpolarised. Then r²SCAN relaxed it for up to about eight steps at one k-point, with the channel's inner planes held, and lined up the two sides by the potentials at their atoms. The insulator's edges are medians over 6 cells of the glass alone, which PET-MAD quenched and r²SCAN relaxed. They are from PBE0 with 1/ε∞ of exact exchange, in one snapshot of PET-MAD's zero-point and 300 K vibrations. The channel's edges are HSE06's at r²SCAN's lattice, with the valence edge raised as spin–orbit coupling raises r²SCAN's. The code is our DFT code, but for the channel's lattice and spin–orbit shift and the glass's ε∞, which are VASP's. The optical permittivity is from r²SCAN in VASP.", "check_against_measurements": {"summary": "This method failed its check, against internal photoemission from one group on 12 channels and photoemission from seven groups on silicon. Between channels, a change in the insulator's conduction edge over the channel's valence edge was 0.68 eV off (root mean square), where 0.5 was allowed and predicting no change gives 0.70. A change of insulator was 0.69 eV off for electrons, against 0.64, and 0.87 for holes, against 0.92. Without silica, both were about twice as far off as predicting no change. Against internal photoemission, the conduction edges of insulators other than silica lay 0.5 eV too low on silicon, on average, and 0.5 eV too high on germanium. Barriers for holes were 0.7 eV too high on average, and Al₂O₃'s and HfO₂'s on silicon 0.9 to 2.3 eV too high. Nine of the alloy channels weren't compared, SiGe among them. The channel's gap, which the barrier for electrons subtracts, is unchecked, as are the density, the permittivity and the bonds.", "properties": {}}, "caveats": ["The potential feels no long-range field, and it sets where the ions near the interface end up, and so the interface's dipole. Melting eight pairs again in r²SCAN moved their mean barriers by up to 0.7 eV, and the standard errors leave that out.", "A stack has a gap if r²SCAN gives it over 0.3 eV at its one k-point. The others are averaged in, and the mean is unsound if they are the majority.", "By our own rule, a cell is partly crystallised if its cations' strongest Bragg peak is over half a perfect crystal's. Glassy ones have 0.15 to 0.4 of it, and some lie between.", "The hybrid's gaps of these glasses can miss those of real films by about 2 eV either way. Silica's is 9.9 eV against a measured 8.9 (Afanas'ev and Stesmans, 2000)."], "why_null": "On silicon, melts by this potential put the conduction edges of Al₂O₃, AlN and ZrO₂ 0.9 to 1.7 eV below those from internal photoemission, so such melts' barriers are left null where the cations are mostly Al or mostly Zr.", "against_photoemission": "In this design's mean, the insulator's conduction edge over the channel's valence edge is 0.84 eV below the median of 3 series of measurements (whose values span 1.0 eV), and the barrier for holes is 0.49 eV above the median of 3 series of measurements (whose values span 0.6 eV).", "percent_of_stacks_with_a_gap": 100.0, "channel_gap_ev": 1.117, "values": {"electron_barrier_ev": null, "hole_barrier_ev": null, "insulator_gap_ev": 5.448, "density_g_cm3": 5.262, "optical_permittivity": 4.525}, "standard_errors_of_sampling": {"electron_barrier_ev": null, "hole_barrier_ev": null, "insulator_gap_ev": 0.046, "density_g_cm3": 0.034, "optical_permittivity": 0.04}, "standard_deviation_between_stacks_ev": 0.198, "with_the_glass_edges_from": {"r2scan": {"electron_barrier_ev": null, "hole_barrier_ev": null}, "hse06": {"electron_barrier_ev": null, "hole_barrier_ev": null}, "dielectric_dependent_pbe0_at_rest": {"electron_barrier_ev": null, "hole_barrier_ev": null}}, "partly_crystallised_but_counted_with_the_rest": {"stacks": "0 of 10", "cells_of_the_glass": "0 of 6"}, "definitions": "The barrier for holes is the channel's valence edge less the insulator's, and that for electrons is the insulator's conduction edge less the channel's. By our own rule, the glass's valence edge passes over one filled level for every 20 anions, which in oxides usually puts it 0.2 to 0.7 eV under the highest, and with nitrogen can put it further. Its conduction edge passes over up to as many empty levels that are spread over fewer than ten atoms.", "run_times": ["r²SCAN and HSE06 on the channel's crystal in our DFT code (8 atoms): 26 s on 16 vCPUs (Intel Xeon).", "melt, quench and vibrations of the glass with PET-MAD, 6 runs (99 atoms): 888 to 1,535 s each on 4 vCPUs (AMD EPYC, Intel Xeon).", "r²SCAN relaxation of the glass in our DFT code, 6 runs (99 atoms): 70 to 394 s each on 16 vCPUs (AMD EPYC, Intel Xeon).", "levels of the glass in our DFT code, once with HSE06 and twice with dielectric-dependent PBE0, 6 runs (99 atoms): 195 to 486 s each on 16 vCPUs (AMD EPYC, Intel Xeon).", "melt and quench of the insulator on the channel with PET-MAD, 10 runs (215 atoms): 505 to 852 s each on 16 vCPUs (AMD EPYC, Intel Xeon).", "r²SCAN relaxation of the stack in our DFT code, 10 runs (215 atoms): 92 to 251 s each on 16 vCPUs (AMD EPYC, Intel Xeon)."]}